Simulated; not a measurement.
{"formula": "Ca3Ga3TaSi2O14", "space_group": "P321", "property": "Seebeck coefficient against doping and temperature", "of": {"carriers": "holes"}, "method": {"name": "Boltzmann equation at a constant relaxation time, on HSE06's bands with spin–orbit coupling, as our own script fitted them to its levels and r²SCAN's", "program": "The DFT code and BoltzTraP2 26.3.1"}, "notes": ["BoltzTraP2 interpolated the bands from 71 k-points that symmetry leaves distinct, and misses further points near the edges by about 3 meV.", "Each mass is that of one parabolic band with as many holes and the same conductivity or Seebeck coefficient.", "The values without an axis are for grains of all orientations side by side.", "While one sign of carrier conducts, the coefficient depends on how the relaxation time changes with energy, and not on its length. The second set of values has scattering in proportion to the density of states, which in doped crystals missed measurements by more, nearly always falling short, and sometimes had the wrong sign.", "Doping only moves the Fermi level in the static crystal's bands, which is crude at 10²¹ per cm³. Phonon drag and polarons are left out, and whether the crystal can be so doped or so heated isn't calculated.", "The remaining notes are on the crystal's structure and ground state.", "In a wide-gap oxide of Ti, V, Nb, Ta, Mo or W, the gap in r²SCAN is typically 0 to 15% below the measured edge of absorption, by our tests."], "caution": "Some of these results are doubtful; see the notes after them.", "values": {"net_doping_per_cm3": [1e+18, 1e+19, 1e+20, 1e+21], "seebeck_coefficient_microvolt_per_K": {"300 K": [804, 606, 408, 213], "600 K": [852, 654, 456, 256], "900 K": [878, 679, 481, 282]}, "seebeck_coefficient_with_scattering_by_density_of_states_microvolt_per_K": {"300 K": [700, 502, 309, 148], "600 K": [818, 620, 422, 231], "900 K": [865, 666, 468, 272]}, "seebeck_coefficient_by_axis_microvolt_per_K": {"a": {"300 K": [772, 574, 376, 186], "600 K": [849, 650, 452, 256], "900 K": [883, 684, 486, 288]}, "c": {"300 K": [823, 624, 426, 226], "600 K": [854, 656, 457, 256], "900 K": [875, 677, 478, 278]}}, "conductivity_over_relaxation_time_1e18_per_ohm_m_s": {"300 K": [0.0038, 0.038, 0.37, 3.5], "600 K": [0.0026, 0.026, 0.26, 2.5], "900 K": [0.002, 0.02, 0.2, 1.9]}, "conductivity_over_relaxation_time_by_axis_1e18_per_ohm_m_s": {"a": {"300 K": [0.0021, 0.021, 0.2, 1.7], "600 K": [0.0012, 0.012, 0.12, 1.2], "900 K": [0.00096, 0.0096, 0.096, 0.92]}, "c": {"300 K": [0.0071, 0.071, 0.71, 7.0], "600 K": [0.0053, 0.053, 0.52, 5.1], "900 K": [0.004, 0.04, 0.4, 3.9]}}, "fermi_level_below_the_valence_band_top_eV": {"300 K": [-0.17, -0.11, -0.05, 0.01], "600 K": [-0.41, -0.29, -0.17, -0.05], "900 K": [-0.66, -0.48, -0.3, -0.12]}, "conductivity_mass_in_electron_masses": {"300 K": [7.5, 7.5, 7.5, 8.1], "600 K": [11, 11, 11, 11], "900 K": [14, 14, 14, 15]}, "seebeck_mass_in_electron_masses": {"300 K": [11, 11, 11, 11], "600 K": [8.1, 8.1, 8.0, 7.7], "900 K": [6.5, 6.5, 6.5, 6.3]}, "highest_power_factor_over_relaxation_time_1e10_W_per_m_K2_s": {"300 K": 16, "600 K": 16, "900 K": 15}, "doping_at_that_power_factor_per_cm3": {"300 K": 1e+21, "600 K": 1e+21, "900 K": 1e+21}, "seebeck_coefficient_at_that_power_factor_microvolt_per_K": {"300 K": 213, "600 K": 256, "900 K": 282}, "gap_of_these_bands_eV": 5.86}, "structure": {"cell": {"a": 8.105, "c": 4.978}, "sites": [["Ca", "3e", 0.4235, 0, 0], ["Ga", "3f", 0.7448, 0, 0.5], ["Ta", "1a", 0, 0, 0], ["Si", "2d", "1/3", "2/3", 0.5511], ["O", "2d", "1/3", "2/3", 0.2304], ["O", "6g", 0.0846, 0.2252, 0.2361], ["O", "6g", 0.1554, 0.679, 0.6903]], "relaxed_in": "r²SCAN", "starting_structure": "a measured one from the Crystallography Open Database"}, "ground_state": {"method": "r²SCAN", "program": "dft", "energy_above_hull_meV_per_atom": 4, "magnetic_order": "none"}, "notes_on_the_results": {"notes": ["The holes are so heavy that they may hop rather than move in bands, which the calculation assumes.", "The bands are r²SCAN's, corrected by a fit to HSE06's own levels at 36 k-points. Near the edges the fit misses a point that is left out of it by about 2 meV, on average.", "The bands have a gap of 5.86 eV, against a gap of 4.75 eV in r²SCAN with spin–orbit coupling.", "Within 0.3 eV of their top, the valence bands have maxima at a point near k = (0, 0, 0.32) (2 valleys, with one spin), at a point near k = (0, 0, 0.31) (2 valleys, with one spin, 0.02 eV lower), at M (one valley, 0.04 eV lower), at A (one valley, 0.04 eV lower) and further off at other points. Here k is in the reciprocal axes of the conventional cell. Valleys with a barrier of under 15 meV between them count as one. Where the coupling parts the spins, a valley that is named for a point may lie beside it.", "The highest power factor is sought among the dopings of 10¹⁷ to 10²¹ per cm³ that give the coefficient the carriers' own sign, and leave the Fermi level within 0.5 eV of the gap. At 300, 600 and 900 K it is still rising at one of those limits."], "on_the_method": {"known_error": "In our only tests with gaps over 1 eV in r²SCAN, on three oxides and TiCoSb, whose gaps reach 2.2 eV, it fell short of all 14 measured coefficients, typically by a third."}}, "run_times": {"this_property": ["r²SCAN+SOC single point with band energies, 5 runs (23 atoms, 36 k-points): from 25 s (bands at 4 k-points) to 88 s (bands at 66 k-points) on 16 vCPUs (AMD EPYC), summing to 4.0 min.", "Gaussian-process model of a hybrid's correction to the bands, 3 runs: 2 s each on 4 vCPUs (AMD EPYC), summing to 6 s.", "HSE06+SOC single point with band energies, 3 runs (23 atoms, 16 k-points, light settings): from 2.6 min (bands at 9 k-points) to 4.5 min (bands at 12 k-points) on 32 vCPUs (AMD EPYC), summing to 10 min.", "BoltzTraP2, band interpolation and Boltzmann transport (23 atoms, 38 bands, 71 irreducible k-points): 10 s on 4 vCPUs (AMD EPYC).", "BoltzTraP2, band interpolation and search for valleys (23 atoms, 38 bands, 71 irreducible k-points): 3 s on 4 vCPUs (AMD EPYC).", "Together these used 6.5 vCPU-hours."]}}